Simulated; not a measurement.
{"formula": "BiAuSeS", "space_group": "R3m", "property": "lattice thermal conductivity", "of": {"temperature_K": 300}, "method": {"name": "harmonic phonons by finite displacements in r²SCAN+rVV10", "program": "Our DFT code for the forces and phonopy 4.13 for the interpolation, with our own scripts for the force constants and sums", "known_error": "In our tests of r²SCAN, 11 of 136 crystals with a measured structure had an imaginary mode, and in 7 crystals whose lowest mode was at 20i to 73i cm⁻¹, VASP's lay within 9 cm⁻¹ of it."}, "notes": ["Wavevectors q are in the reciprocal axes of the conventional cell.", "The vibrations are calculated without spin–orbit coupling, which can shift them with such heavy atoms.", "The remaining notes are on the crystal's structure and ground state.", "Without spin–orbit coupling, the gap in r²SCAN+rVV10 of a compound of Pb, Bi or Po can be far wider than the real one, as it is in PbTe and Bi₂Te₃.", "With spin–orbit coupling a gap in r²SCAN+rVV10 is usually too narrow, so it needn't be nearer the real one than the gap without."], "structure": {"cell": {"a": 4.242, "c": 22.924}, "sites": [["Bi", "3a", 0, 0, 0], ["Au", "3a", 0, 0, 0.4933], ["Se", "3a", 0, 0, 0.5974], ["S", "3a", 0, 0, 0.3946]], "relaxed_in": "r²SCAN+rVV10", "starting_structure": "a calculated one from the Alexandria database"}, "values": {"conductivity_W_per_m_K": null}, "ground_state": {"method": "r²SCAN+rVV10", "program": "our DFT code", "energy_above_hull_meV_per_atom": 126, "magnetic_order": "none"}, "notes_on_the_results": {"notes": ["No conductivity was calculated, since the Boltzmann equation needs every phonon to be real.", "There are imaginary modes at 2 of the 4 wavevectors that were calculated. The lowest calculated mode is 11i cm⁻¹ at q = (0, 0, 3/2). It has 71% of its kinetic energy on Bi and 21% on Se, and moves the atoms mostly perpendicular to c. Bi moves furthest. So the crystal would probably distort at 0 K, unless zero-point motion prevents it. Heat can make such a structure stable, which harmonic phonons can't show."]}, "run_times": {"this_property": ["Our DFT code, r²SCAN+rVV10 single point (4 atoms, 512 k-points): 13 s on 4 vCPUs (AMD EPYC).", "Our DFT code, r²SCAN+rVV10 single point, 28 runs: from 11 s (4 atoms, 512 k-points) to 25 s (8 atoms, 256 k-points) on 16 vCPUs (AMD EPYC), summing to 7.6 min.", "Our DFT code, r²SCAN DFPT permittivity and Born charges with their ground state (4 atoms, 196 k-points, further k-points of its own for the field's response): 42 s on 4 vCPUs (AMD EPYC).", "phonopy, phonon spectrum and thermal properties from given force constants (4 atoms): 1 s on 4 vCPUs (Intel Xeon).", "phonopy, phonon density of states from given force constants (4 atoms): 1 s on 4 vCPUs (Intel Xeon).", "Together these used 2.1 vCPU-hours."]}}